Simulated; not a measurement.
{"formula": "ScCoSn2", "space_group": "Cmcm", "property": "Bader charges", "method": {"name": "r²SCAN, with Bader's analysis of the density", "program": "our DFT code", "known_error": "In our tests on over 100 crystals, our DFT code's and VASP's mean charges of an element differed by 0.01 e in the median, and by about 0.3 e at most, in perchlorates, where our DFT code's match a calculation with all the electrons."}, "notes": ["A Bader charge is not an oxidation state: in a salt it's usually smaller, and in an alloy it also counts how the atoms share the space.", "Our own script averages the atoms' charges, and gives any maximum of the density on a bond between two like atoms of a non-metal or metalloid to those atoms.", "Electrons between the atoms, as in an electride, count as an atom's unless the density has a maximum there.", "The values leave out spin–orbit coupling.", "The remaining notes are on the crystal's structure and ground state.", "r²SCAN puts the magnetic metals Cr, Fe and Co too low in energy beside many of their compounds, so one that has been made can seem unstable, most of all where that element is among its competing phases. r²SCAN puts grey tin, the reference for Sn, about 0.1 eV per atom too far below white tin, the metal (against the real difference in Mehl et al., arXiv:2010.07168). So a metal's formation energy can be about 0.1 eV too high for each Sn atom, as our fit to measured intermetallics also finds, with a wide scatter. That changes its energy above the hull only where elemental Sn is a competing phase."], "caution": "The crystal's structure or ground state is in some doubt; see the notes after the results.", "values": {"mean_charges_e": {"Sc": 1.49, "Co": -0.74, "Sn": -0.38}, "mean_basin_volumes_Å3": {"Sc": 12.4, "Co": 16.2, "Sn": 23.7}}, "structure": {"cell": {"a": 4.136, "b": 10.395, "c": 7.069}, "sites": [["Sc", "4c", 0, 0.0664, 0.25], ["Co", "4c", 0, 0.7968, 0.25], ["Sn", "8f", 0, 0.3593, 0.0414]], "relaxed_in": "r²SCAN", "starting_structure": "a calculated one from the Alexandria database"}, "ground_state": {"method": "r²SCAN", "program": "our DFT code", "energy_above_hull_meV_per_atom": 65, "magnetic_order": "ferromagnetic", "kind_of_order_is_decided_in_this_method": false}, "notes_on_the_results": {"notes": ["The remaining notes are on the crystal's structure and ground state.", "The magnetic order is undecided, since the lowest states are too close to rank with confidence. DFT often gives a metal weak moments that the real one lacks, so this one's may not be real."]}, "run_times": {"this_property": ["Our DFT code, r²SCAN single point with Bader charges (8 atoms, 768 k-points, spin-polarised): 53 s on 16 vCPUs (AMD EPYC)."]}}